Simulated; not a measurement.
{"series": "β-Hydride elimination from NMe2 in MO2(NMe2)2, in the gas", "what_changes": "the central atom, M", "about": "These values are gathered from the members' own records, and the series may have further members that aren't given here. A pair of members is compared in the methods that have both. The methods disagree on it if two put it in opposite orders, each by more than any stated margin, and it's otherwise too close to tell if one is within that margin. Signs are counted likewise. A percentage is null where the mean size is within the margin. Agreement between methods doesn't show that they're right.", "quantities": [{"quantity": "the reaction's enthalpy at 298 K, in kJ/mol", "methods_and_checks": ["Single points, in Gaussian bases, on PBE0-D3(BJ) structures, with shared vibrational and spin–orbit terms. CCSD(T) is in a triple-zeta basis, with MP2's correction to quadruple zeta. A member may never have been made. The check that follows covers only the members that are marked as within it. On 16 measured enthalpies of reductive elimination (of H2, CH4, SiH4 or a halogen, mostly from groups 13 and 14), ωB97M-V is off by a mean of 11 kJ/mol (3.7%), and passes the marks that were set beforehand."], "members": [{"member": "CrO2(NMe2)2", "ωB97M-V": 128.2, "PBE0-D3(BJ)": 157.4, "r²SCAN-D4": 166.5, "ωB97M(2)": 152.5, "CCSD(T)": 137.9}, {"member": "MoO2(NMe2)2", "ωB97M-V": 161.3, "PBE0-D3(BJ)": 181.4, "r²SCAN-D4": 179.7, "ωB97M(2)": 168.3, "CCSD(T)": 162.9}, {"member": "WO2(NMe2)2", "ωB97M-V": 168.3, "PBE0-D3(BJ)": 185.1, "r²SCAN-D4": 181.9, "ωB97M(2)": 174.0, "CCSD(T)": 170.0}], "agreement": {"margin": 4.0, "all methods": {"on_each_member's_sign": {"agree": 3, "disagree": 0}, "on_each_pair's_order": {"agree": 2, "disagree": 0, "too_close_to_tell": 1}}, "PBE0-D3(BJ) against ωB97M-V": {"on_each_member's_sign": {"agree": 3, "disagree": 0}, "on_each_pair's_order": {"agree": 2, "disagree": 0, "too_close_to_tell": 1}, "mean_difference": 22.0, "mean_absolute_difference_as_percent_of_the_mean_size": 14.4, "mean_absolute_difference_in_changes_between_members_as_percent_of_their_mean_size": 30.9}, "r²SCAN-D4 against ωB97M-V": {"on_each_member's_sign": {"agree": 3, "disagree": 0}, "on_each_pair's_order": {"agree": 2, "disagree": 0, "too_close_to_tell": 1}, "mean_difference": 23.4, "mean_absolute_difference_as_percent_of_the_mean_size": 15.4, "mean_absolute_difference_in_changes_between_members_as_percent_of_their_mean_size": 61.6}, "ωB97M(2) against ωB97M-V": {"on_each_member's_sign": {"agree": 3, "disagree": 0}, "on_each_pair's_order": {"agree": 3, "disagree": 0}, "mean_difference": 12.3, "mean_absolute_difference_as_percent_of_the_mean_size": 8.1, "mean_absolute_difference_in_changes_between_members_as_percent_of_their_mean_size": 46.4}, "CCSD(T) against ωB97M-V": {"on_each_member's_sign": {"agree": 3, "disagree": 0}, "on_each_pair's_order": {"agree": 3, "disagree": 0}, "mean_difference": 4.33, "mean_absolute_difference_as_percent_of_the_mean_size": 2.8, "mean_absolute_difference_in_changes_between_members_as_percent_of_their_mean_size": 20.2}}}, {"quantity": "the saddle point's enthalpy over the separate reactants at 298 K, in kJ/mol", "methods_and_checks": ["Single points, in Gaussian bases, on PBE0-D3(BJ) structures, with shared vibrational and spin–orbit terms. CCSD(T) is in a triple-zeta basis, with MP2's correction to quadruple zeta. A member may never have been made. The check that follows covers only the members that are marked as within it. A check on 9 measured activation energies (of β-hydride elimination from alkyls of B, Al and Ga, and of the decay of SiH4, Si2H6 and GeH4) missed its marks, as only 5 gave a saddle in PBE0. With ωB97M-V added for such saddles, 9 of the same cases give one, and ωB97M-V is off by a mean of 10 kJ/mol (6.3%), and most on Si2H6, whose saddle lies under its products. Its changes between like molecules are 83% off, and too few are clear for a verdict."], "members": [{"member": "CrO2(NMe2)2", "ωB97M-V": 216.2, "PBE0-D3(BJ)": 223.0, "r²SCAN-D4": 213.4, "ωB97M(2)": 206.2, "CCSD(T)": 204.5}, {"member": "MoO2(NMe2)2", "ωB97M-V": 199.5, "PBE0-D3(BJ)": 202.9, "r²SCAN-D4": 190.7, "ωB97M(2)": 195.7, "CCSD(T)": 192.5}, {"member": "WO2(NMe2)2", "ωB97M-V": 214.7, "PBE0-D3(BJ)": 215.2, "r²SCAN-D4": 202.6, "ωB97M(2)": 209.7, "CCSD(T)": 209.3}], "agreement": {"margin": 4.0, "all methods": {"on_each_member's_sign": {"agree": 3, "disagree": 0}, "on_each_pair's_order": {"agree": 2, "disagree": 1}}, "PBE0-D3(BJ) against ωB97M-V": {"on_each_member's_sign": {"agree": 3, "disagree": 0}, "on_each_pair's_order": {"agree": 2, "disagree": 0, "too_close_to_tell": 1}, "mean_difference": 3.57, "mean_absolute_difference_as_percent_of_the_mean_size": 1.7, "mean_absolute_difference_in_changes_between_members_as_percent_of_their_mean_size": 37.7}, "r²SCAN-D4 against ωB97M-V": {"on_each_member's_sign": {"agree": 3, "disagree": 0}, "on_each_pair's_order": {"agree": 2, "disagree": 0, "too_close_to_tell": 1}, "mean_difference": -7.9, "mean_absolute_difference_as_percent_of_the_mean_size": 3.8, "mean_absolute_difference_in_changes_between_members_as_percent_of_their_mean_size": 55.7}, "ωB97M(2) against ωB97M-V": {"on_each_member's_sign": {"agree": 3, "disagree": 0}, "on_each_pair's_order": {"agree": 2, "disagree": 0, "too_close_to_tell": 1}, "mean_difference": -6.27, "mean_absolute_difference_as_percent_of_the_mean_size": 3.0, "mean_absolute_difference_in_changes_between_members_as_percent_of_their_mean_size": 37.1}, "CCSD(T) against ωB97M-V": {"on_each_member's_sign": {"agree": 3, "disagree": 0}, "on_each_pair's_order": {"agree": 2, "disagree": 0, "too_close_to_tell": 1}, "mean_difference": -8.03, "mean_absolute_difference_as_percent_of_the_mean_size": 3.8, "mean_absolute_difference_in_changes_between_members_as_percent_of_their_mean_size": 37.7}}}]}